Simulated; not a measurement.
{"formula": "Zr2Se3S", "space_group": "Pmn2_1", "property": "point defect", "of": {"defect": "Se vacancy", "site": ["Se", "2a", 0, 0.75, 0.3713]}, "method": {"name": "HSE06 supercell at one k-point, with the atoms held where r²SCAN+rVV10 left them after a search in PBEsol, and corrected for its size", "program": "VASP 6.6.1, with our DFT code for the band gap and the permittivities, our DFT code for the step to the valence-band top, and pydefect 0.10.1 for the correction", "known_error": "Seven anion vacancies' levels were 0.5 eV from measured ones on average. Any check of this hybrid's levels against measurement, here or in the notes, used r²SCAN's step from the supercell's highest filled level to the valence-band top. None was repeated with the hybrid's own step, which is used here. That step is calculated in our DFT code, and is taken to be the same in VASP."}, "caution": "Some of these results are doubtful; see the notes after them.", "structure": {"cell": {"a": 3.762, "b": 6.513, "c": 12.418}, "sites": [["Zr", "2a", 0, 0.0804, 0], ["Zr", "2a", 0, 0.4146, 0.4987], ["Se", "2a", 0, 0.4163, 0.1253], ["Se", "2a", 0, 0.7491, 0.8703], ["Se", "2a", 0, 0.75, 0.3713], ["S", "2a", 0, 0.0837, 0.6108]], "relaxed_in": "r²SCAN+rVV10", "starting_structure": "a calculated one from the Open Quantum Materials Database"}, "values": {"host_band_gap_eV": 1.18, "stable_charges": [2, 1, 0], "further_charges_may_be_stable": true, "transition_levels": [{"charges": "+2/+1", "above_valence_band_eV": null, "below_conduction_band_eV": null}, {"charges": "+1/0", "above_valence_band_eV": null, "below_conduction_band_eV": null}]}, "ground_state": {"method": "r²SCAN+rVV10", "program": "our DFT code", "energy_above_hull_meV_per_atom": 7, "magnetic_order": "none"}, "notes_on_the_results": {"notes": ["Charges from +2 to 0 were calculated, in a supercell of 48 atoms whose images lie 10.0 Å apart. There, at one mean-value k-point, away from Γ, VASP relaxed seven defect structures with PBEsol, and then, with r²SCAN+rVV10, the best at each charge that the defect held. A relaxation stops, often at its first step in the second functional, once it is predicted to gain under 4 meV more in the first or 8 meV in the second, and that gain is counted. One that runs out of steps may have up to 50 meV left. The size correction (after Kumagai and Oba) uses a static permittivity taken as 6 to 51 by axis. In our DFT code's perturbation theory with r²SCAN a polar vibration is too near zero in frequency to fix the permittivity, and that vibration is taken as real and very soft. Of three sites it is on one that may not be the lowest, since their order in PBEsol at a charge of +2 turns on where the size correction is centred. Its other charges were started only there, and on another site its levels may differ.", "VASP then ran HSE06 on three of the defect's structures and on the perfect cell, with the atoms held. Those are the states that were stable in r²SCAN or might become so, and the hybrid hasn't tested any other charge. The valence-band top is the perfect cell's highest level, moved by HSE06's own step from its k-point to the true top, and the gap of 1.2 eV is HSE06's by our DFT code. The step from the perfect cell's highest filled level to the valence-band top is 0.36 eV, by two HSE06 runs in our DFT code on r²SCAN+rVV10's structures: the perfect supercell at its one k-point, and the crystal's own cell on a k-mesh. Having only one k-point shifts that level, usually downwards through the exact exchange, and counting the step from it cancels that error.", "A carrier is widely spread in the hybrid. In so small a cell its exchange with itself and the size correction then make its level too deep, so that isn't settled.", "As the Fermi level rises through the gap, the defect's charge goes from +2 to +1, then 0. (+2/+1) isn't settled, and came out 0.84 eV above the valence-band top and 0.33 eV below the conduction-band bottom. (+1/0) isn't settled, and came out 1.18 eV above the valence-band top and 0.00 eV below the conduction-band bottom. No negative state was found to be stable in the gap.", "At a charge of +2, its 3 nearest Zr (at first 2.70 Å away) move about 0.35 Å outwards. At a charge of +1, with one unpaired electron and 85% of the atoms' spin on seven Zr, its 3 nearest Zr (at first 2.70 Å away) move about 0.35 Å outwards. At a charge of 0, its 3 nearest Zr (at first 2.70 Å away) move about 0.35 Å outwards.", "At a charge of +1 and 0 a carrier has a wide orbital, which in so small a cell gains up to 0.11 eV too much by exchange with itself, so it may be bound that much less.", "No run was made at a negative charge, since the search stops where PBEsol shows no level of the defect's own for more electrons, so such a state isn't ruled out.", "The remaining notes are on the crystal's structure and ground state.", "At its size, the gap in r²SCAN+rVV10 is typically 20 to 40% too narrow, by our tests, and can be under half the real one."]}, "run_times": {"this_property": ["Our DFT code, r²SCAN single point, 2 runs (12 atoms): 13 s (30 k-points) and 25 s (150 k-points) on 4 vCPUs (AMD EPYC).", "Our DFT code, r²SCAN single point with band energies (12 atoms, 80 k-points, bands at 98 k-points): 24 s on 16 vCPUs (AMD EPYC).", "Our DFT code, r²SCAN single point with band energies (12 atoms, 80 k-points, bands at 9 k-points): 17 s on 4 vCPUs (AMD EPYC).", "Our DFT code, HSE06 single point (12 atoms, 48 k-points): 2.5 min on 16 vCPUs (Intel Xeon).", "Our DFT code, r²SCAN single point with band energies (12 atoms, 64 k-points, bands at 4 k-points): 19 s on 4 vCPUs (Intel Xeon).", "Our DFT code, r²SCAN DFPT Γ-point phonons, permittivity and Born charges with their ground state (12 atoms, 80 k-points, 336-point k-mesh for the density and further k-points of its own for the field's response): 5.3 min on 16 vCPUs (Intel Xeon).", "pydefect, finite-size charge corrections, 9 runs: 2 to 4 s each on 4 vCPUs (AMD EPYC), summing to 27 s.", "Our DFT code, HSE06 single point of the perfect supercell for the step to the valence-band top (48 atoms, 1 k-point): 38 s on 16 vCPUs (Intel Xeon).", "Our DFT code, HSE06 single point with band edges for the step to the valence-band top (12 atoms, 56 k-points): 50 s on 16 vCPUs (Intel Xeon).", "Its runs, timed or not, include those on the perfect crystal, and the semilocal search for the defect's structures."]}}